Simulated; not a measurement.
{"formula": "MgAlC", "space_group": "R-3m", "property": "electric field gradients and quadrupole couplings", "method": {"name": "r²SCAN+rVV10", "program": "dft", "known_error": "In our tests on 74 crystals, 83 quadrupole couplings of various elements lay typically 10% from the measured ones, and within 25% four times in five, though small ones can be far off."}, "notes": ["The gradients are for atoms at rest. Vzz is the tensor's principal value of largest size. A coupling is the size of eQVzz/h, for the isotope's tabulated quadrupole moment Q (Stone, IAEA, INDC(NDS)-0833, 2021)."], "caution": "Some of these results are doubtful; see the notes after them.", "values": {"sites": {"Mg": {"Vzz_1e21_V_per_m2": -0.82, "asymmetry": 0.0, "isotope": "25Mg", "quadrupole_coupling_size_MHz": 3.94, "highest_NQR_line_MHz": 1.18}, "Al": {"Vzz_1e21_V_per_m2": 2.7, "asymmetry": 0.0, "Vzz_axis": "along c (towards a neighbouring C)", "isotope": "27Al", "quadrupole_coupling_size_MHz": 9.58, "highest_NQR_line_MHz": 2.87}, "C": {"Vzz_1e21_V_per_m2": 1.3, "asymmetry": 0.0}}}, "structure": {"cell": {"a": 3.352, "c": 25.206}, "sites": [["Mg", "6c", 0, 0, 0.1159], ["Al", "6c", 0, 0, 0.3682], ["C", "6c", 0, 0, 0.2804]], "relaxed_in": "r²SCAN+rVV10", "starting_structure": "a calculated one from the Alexandria database"}, "ground_state": {"method": "r²SCAN+rVV10", "program": "dft", "energy_above_hull_meV_per_atom": 84, "magnetic_order": "none"}, "notes_on_the_results": {"notes": ["By Löwdin's projections, Al's p orbital along the axis of Vzz holds 0.66 electrons, and the two across it 0.58 each on average. These counts move charge from anions to cations, so they compare only between sites with like neighbours, and to about 0.03 electron. In our tests an imbalance of under 0.2 electron followed the gradient poorly.", "At Mg and C, a coarser mesh of k-points may change the gradient by up to a quarter, or by 0.04 × 10²¹ V/m² where it is small."]}, "run_times": {"this_property": ["r²SCAN+rVV10 single point with electric field gradients, 2 runs (6 atoms): 5 s (2,700 k-points) and 10 s (5,776 k-points) on 16 vCPUs (Intel Xeon).", "r²SCAN+rVV10 single point (6 atoms, 1,250 k-points): 11 s on 4 vCPUs (Intel Xeon).", "Together these used 4.7 vCPU-minutes."]}}